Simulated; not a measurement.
{"formula": "BaCuGe2", "space_group": "R-3m", "property": "plasma frequency and Fermi velocity", "method": {"name": "r²SCAN", "program": "The DFT code and BoltzTraP2 26.3.1", "known_error": "In our tests on 28 metals, its plasma frequencies missed the measured ones by 13% in the median and were mostly too high, most of all in the magnets Fe and FeSn, at 1.7 and 2.6 times the measured."}, "notes": ["BoltzTraP2 interpolated the bands from 264 irreducible k-points. The sums over the Fermi surface are at 300 K, without spin–orbit coupling. The plasma frequency is Drude's, unscreened. All electrons are taken to have one mean free path λ, which isn't calculated. Correlations that make electrons heavier are left out."], "caution": "The crystal's structure or ground state is in some doubt; see the notes after the results.", "structure": {"cell": {"a": 4.146, "c": 18.453}, "sites": [["Ba", "3a", 0, 0, 0], ["Cu", "3b", 0, 0, 0.5], ["Ge", "6c", 0, 0, 0.2097]], "relaxed_in": "r²SCAN", "starting_structure": "a calculated one from the Alexandria database"}, "values": {"plasma_frequency_eV": 4.14, "rms_fermi_velocity_1e5_m_per_s": 7.12, "resistivity_times_mean_free_path_1e-16_ohm_m2": 21.1, "lowest_plasma_frequency_eV": 3.4, "highest_plasma_frequency_eV": 4.46, "resistivity_times_mean_free_path_along_best_axis_1e-16_ohm_m2": 18.9, "resistivity_times_mean_free_path_along_worst_axis_1e-16_ohm_m2": 27.7}, "ground_state": {"method": "r²SCAN", "program": "dft", "energy_above_hull_meV_per_atom": 106, "magnetic_order": "none"}, "notes_on_the_results": {"notes": ["The plasma frequency is 4.46 eV in the ab plane and 3.40 along c, with a root mean square of 4.14. On their own k-mesh, these sums have 0.30 states per eV and atom at the Fermi level.", "The resistivity times λ is 18.9 × 10⁻¹⁶ Ω m² in the ab plane and 27.7 along c, with a harmonic mean of 21.1.", "The remaining notes are on the crystal's structure and ground state.", "Another structure of this formula, one built by analogy with a form of BaCuSn₂, in space group Cmcm, lies 53 meV per atom below the crystal."]}, "run_times": {"this_property": ["r²SCAN single point with band energies, 3 runs (4 atoms, 500 k-points): from 7 s (bands at 98 k-points) to 11 s (bands at 320 k-points) on 4 vCPUs (AMD EPYC), summing to 25 s.", "BoltzTraP2, band interpolation and Boltzmann transport, 2 runs (4 atoms, 5 bands): 8 s (264 irreducible k-points) and 10 s (98 irreducible k-points) on 4 vCPUs (AMD EPYC).", "Together these used 2.9 vCPU-minutes."]}}